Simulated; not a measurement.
{"formula": "NiI2", "space_group": "R-3m", "property": "relaxed structure and ground state", "method": {"name": "BEEF-vdW", "program": "VASP 6.6.1", "in_general": "The crystal is relaxed with density functional theory in VASP, a plane-wave PAW code, using BEEF-vdW, a nonlocal van der Waals functional that was trained on molecules, solids and surfaces, with spin. DFT starts from a learned potential's guess (PET-MAD or PET-OMat) where that lies near the starting structure, and from the starting structure too where the guess goes far. A few collinear magnetic orders are tried wherever a moment survives, and the relaxation keeps the starting symmetry unless such an order lowers it. All this is at 0 K, for perfectly ordered crystals, without zero-point energy, spin–orbit coupling or a Hubbard U. VASP gives the energies, forces and stresses, and our own optimiser moves the atoms and the cell, with the stress corrected for the finite cutoff.", "caveats": ["Spin–orbit coupling, which is left out, may narrow this gap. In our tests on 207 iodides, pooled over methods from PBE and r²SCAN to hybrids and G₀W₀, it took 0.2 eV off the gap in the median, and up to 0.5."]}, "caution": "Some of these results are doubtful; see the notes after them.", "structure": {"cell": {"a": 4.012, "c": 20.959}, "sites": [["Ni", "3a", 0, 0, 0], ["I", "6c", 0, 0, 0.26]], "relaxed_in": "BEEF-vdW", "starting_structure": "a calculated one from the Materials Project", "before_relaxation": {"space_group": "R-3m", "cell": {"a": 3.955, "c": 21.024}, "sites": [["Ni", "3a", 0, 0, 0], ["I", "6c", 0, 0, 0.2605]]}}, "values": {"volume_Å3_per_atom": 32.47, "density_g_per_cm3": 5.33, "formation_energy_eV_per_atom": -0.144, "band_gap_eV": 0.57, "least_direct_gap_eV": 0.73, "magnetic_order": "antiferromagnetic", "net_spin_moment_μB_per_formula_unit": 0.0, "largest_atomic_spin_moment_μB": 1.28}, "notes_on_the_results": {"notes": ["Relaxed NiI₂: space group R-3m, 3 atoms in the primitive cell, 32.47 Å³ per atom, 5.33 g/cm³", "Neighbours: Ni has 6 I at 2.78 Å [NiI₆ octahedron]. I has 3 Ni at 2.78 Å.", "The strongest bonds, judged by their lengths, form layers, and the shortest contact between those is I–I at 4.55 Å.", "Formation energy: −0.144 eV per atom, from ferromagnetic fcc Ni (space group Fm-3m) and solid I₂ (space group Cmce).", "Magnetism: antiferromagnetic, with no net moment. Spins are parallel out to 6.95 Å, and opposed in all of the Ni–Ni pairs at 7.36 Å and in none at 8.02 Å. The spins form alternating (001) layers, 7.0 Å apart. The moments within atomic spheres, whose radii are about 0.4 of each atom's shortest bond and so grow with it, are Ni ±1.28, I ±0.23 μB.", "This is the lowest state found from six collinear starts. On the structure relaxed from parallel spins, rougher runs with fewer k-points give the states these energies in meV per Ni, by the share of Ni–Ni pairs that are opposed: this order (none at 4.01 Å, none at 6.95 Å and all at 7.45 Å), −7.8; parallel, 0; 2/3 at 4.01 Å, 1/3 at 6.95 Å and 1/3 at 7.45 Å, +7.0; 2/3 at 4.01 Å, 2/3 at 6.95 Å and 1/3 at 7.45 Å, +28. With each relaxed and with the full k-points, this state lies 8.1 meV per Ni below parallel spins. The list leaves out further states, from +32 up.", "By our own fit to the orders' energies, the couplings compete. So a non-collinear order, which this search leaves out, is likely to be lower.", "Band gap (BEEF-vdW): 0.57 eV, indirect. The least direct gap is 0.73 eV. That is in the zone of the magnetic cell, which is twice as large as the crystal's primitive cell and folds its bands. Spin–orbit coupling, which is left out, may narrow this gap. In our tests on 207 iodides, pooled over methods from PBE and r²SCAN to hybrids and G₀W₀, it took 0.2 eV off the gap in the median, and up to 0.5."]}, "run_times": {"this_calculation": ["VASP, BEEF-vdW single point, 9 runs: from 17 s (3 atoms, 49 k-points, spin-polarised, light settings) to 2.3 min (12 atoms, 32 k-points, spin-polarised, light settings) on 16 vCPUs, summing to 7.1 min.", "The learned potential PET-OMat, finite-difference Hessian to precondition DFT's relaxation, 3 runs: from 10 s (6 atoms) to 12 s (3 atoms) on 4 vCPUs (AMD EPYC), summing to 33 s.", "VASP, BEEF-vdW relaxation, 3 runs (spin-polarised): from 2.1 min (3 atoms, 242 k-points, 3 steps) to 3.6 min (6 atoms, 121 k-points, 3 steps) on 16 vCPUs, summing to 7.8 min.", "VASP, BEEF-vdW single point with band energies (6 atoms, 121 k-points, bands at 140 k-points, spin-polarised): 2.7 min on 16 vCPUs (Intel Xeon).", "Together these used 4.7 vCPU-hours."]}}